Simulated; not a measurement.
{"formula": "InAl3N4", "space_group": "Cm", "property": "core-level binding energy in X-ray photoemission", "of": {"line": "In 3d5/2"}, "method": {"name": "HSE06 without the valence electrons' spin–orbit coupling, with a core electron taken out of one atom in a supercell of 64 atoms, and the valence electrons relaxed (ΔSCF)", "program": "dft", "known_error": "In our tests without moments, this calculation in HSE06 put 15 measured lines of elements past Ti too low by 0.4 to 2.8 eV, so only differences between one element's crystals should be set against measurements."}, "notes": ["The hole leaves the supercell charged. The DFT code adds 0.46 eV for its periodic images, with the electrons' permittivity of 4.7 to 5.0 that it gives in r²SCAN.", "Counted from the valence band's top, an energy tells as much of that top as of the atom's charge, and a spectrum that is counted from the Fermi level would lie higher.", "The energies are the calculation's own, with no measured line to set their scale. In the supercell, the DFT code's search for a lower state of the electrons was off. Satellites, vibrations and surfaces are left out.", "The remaining notes are on the crystal's structure and ground state.", "The gap in r²SCAN is typically 20 to 30% too narrow, by our tests."], "structure": {"cell": {"a": 11.774, "b": 3.202, "c": 5.575, "beta": 117.84}, "sites": [["In", "2a", 0, 0, 0], ["Al", "2a", 0.2443, 0, 0.5813], ["Al", "2a", 0.4968, 0, 0.5036], ["Al", "2a", 0.7546, 0, 0.0932], ["N", "2a", 0.2037, 0, 0.2049], ["N", "2a", 0.4232, 0, 0.734], ["N", "2a", 0.6861, 0, 0.6944], ["N", "2a", 0.9375, 0, 0.2983]], "relaxed_in": "r²SCAN", "starting_structure": "an ordered model of a disordered alloy, made by putting other elements into a structure from the Materials Project or the Crystallography Open Database and relaxing it with the learned potential PET-OMat"}, "values": {"binding_energy_from_the_valence_band_top_eV": 439.83, "counted_from": "the valence band's top"}, "ground_state": {"method": "r²SCAN", "program": "dft", "energy_above_hull_meV_per_atom": 85, "magnetic_order": "none"}, "notes_on_the_results": {"notes": ["The same calculation in plain r²SCAN gives 442.74 eV. Part of that difference is the core's own, and alike in all of the element's crystals."]}, "run_times": {"this_property": ["HSE06 single point (8 atoms, 64 k-points): 11 s on 16 vCPUs (AMD EPYC).", "r²SCAN DFPT permittivity and Born charges with their ground state (8 atoms, 192 k-points, further k-points of its own for the field's response): 13 s on 16 vCPUs (AMD EPYC).", "pydefect, image-charge correction: 1 s on 4 vCPUs (Intel Xeon).", "HSE06 ΔSCF core-level binding energy from a ground state and a spin-polarised core-hole run (64 atoms, 8 k-points): 15 min on 16 vCPUs (AMD EPYC).", "r²SCAN single point (8 atoms, 64 k-points): 5 s on 4 vCPUs (AMD EPYC).", "r²SCAN ΔSCF core-level binding energy from a ground state and a spin-polarised core-hole run (64 atoms, 8 k-points): 40 s on 16 vCPUs (AMD EPYC).", "Together these used 4.2 vCPU-hours."]}}